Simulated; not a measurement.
{"fragment": "MoOBr4", "formula": "MoOBr4", "face": "Mo₃Si(110)", "about": "Part of a network of reactions for the thermal atomic layer deposition of Mo3Si on itself. The slab was cut from the crystal at rev-vdW-DF2's lattice (a = 4.891 Å), and is 6.7 Å thick, with its lowest 44% of atoms held and Si outermost. In rev-vdW-DF2 it had the lowest surface energy of 15 endings of 5 low-index faces that aren't polar, each in its smallest cell, at chemical potentials midway between those of the film's equilibria with its two neighbouring solids. In rev-vdW-DF2's tests of this slab with Cl, CO and an adatom, a finer k-mesh than the energies' moved an energy of adsorption by up to 0.008 eV (0.5%), a wider cell (where the site was the same) by 0.005 eV (0.3%), and more held layers by 0.05 eV (3.1%), where the percentages are of those energies' mean size.", "method": "Plane-wave PAW DFT. rev-vdW-DF2 made the structures and vibrations, from starts that learned potentials proposed, and r²SCAN+rVV10, optB88-vdW and RPBE are single points on those structures. optB88-vdW is close kin to rev-vdW-DF2, so their agreement shows little, and RPBE has no dispersion, so it binds large fragments too weakly. A star marks what is adsorbed. Each fragment is alone in its cell on a clean face, where a film that grows is crowded and rough. Energies are electronic, with no zero-point energy unless they say so. The slab is Mo48Si24, with its lowest 32 atoms held, in a cell of 1.35 nm² by 25 Å, with a dipole correction. Its k-mesh is 2×2 shifted for structures and 3×3 shifted for energies, which are extrapolated from a Gaussian smearing of 0.2 eV. Each energy had a search for lower electronic states. rev-vdW-DF2's also tested for a magnet, and the other methods have spin only where it found one. Free molecules and solids were relaxed in rev-vdW-DF2 too, in cells and meshes of their own, and each method has one cutoff for them and the slab. Atoms count as bonded within 1.22 times the sum of their covalent radii plus 0.1 Å, and hollows of different stacking aren't told apart. Wavenumbers are with the slab held still, so by the reduced mass the stretch of a bond to one of its atoms is too low, by up to about half where that atom is much the lighter.", "search": "The learned potential PET-MAD relaxed 112 starts, which were made by docking it at random sites. It then tried 96 changes to the lowest. Another learned potential relaxed 144 more starts. DFT relaxed 5 of the proposed structures.", "known_errors": ["Against 9 binding energies of H, O and small molecules on Ru, Rh and Ir, derived from measurements, the mean absolute error was 0.33 eV (29% of the mean size) in rev-vdW-DF2, 0.49 (43%) in r²SCAN+rVV10, 0.33 (29%) in optB88-vdW and 0.29 (25%) in RPBE. In rev-vdW-DF2, all of them were too strong. RPBE's error is mostly that of NH₃ and two alkanes, which it binds too weakly or not at all. In rev-vdW-DF2, 7 differences between them of over 0.2 eV (0.61 on average) were 25% off, and 100% had the right sign. So rev-vdW-DF2 missed our pass mark (0.2 eV and 25%, with differences under 50% off and 85% right in sign). Trends between faces are barely tested. No measured case had a halogen, a precursor or a large ligand, or was on Mo or a compound.", "In all 26 whole reactions that were checked against tabulated enthalpies (of metal halides, carbonyls and RuO₄), all four methods put the way from the gaseous precursor to the film too far uphill, by a mean 1.6 to 1.9 eV a molecule (47% to 57% of the mean size). Their spread doesn't show this error, and how it's shared among the steps is unknown.", "A random 75 early fragments were searched again, about three times as hard and from another seed. In rev-vdW-DF2 that found a state over 0.1 eV lower (3% of a mean formation energy) in 6 of them, by at most 0.8 eV. The larger ones among them had had about 50 to 65 starts on PET-MAD, where later ones have 112."], "first_starts_that_became_something_else_on_PET-MAD": {"MoOBr3* + Br*": 34, "MoOBr2* + 2 Br*": 12}, "adsorption_energy_eV": {"reaction": "MoOBr4(g) → MoOBr4*", "rev-vdW-DF2": -3.8, "r²SCAN+rVV10": -4.0, "optB88-vdW": -3.8, "RPBE": -1.87, "range": "2.13 eV, 63% of their mean size (0.20 eV without RPBE)", "signs": "agree"}, "formation_energy_eV": {"reaction": "Mo(solid) + 4 HBr(g) + H2O(g) → MoOBr4* + 3 H2(g)", "rev-vdW-DF2": -4.84, "r²SCAN+rVV10": -4.96, "optB88-vdW": -5.21, "RPBE": -2.82, "range": "2.39 eV, 54% of their mean size (0.37 eV without RPBE)", "signs": "agree"}, "desorption": {"about": "Whole, by detailed balance with an ideal gas, assuming that every collision sticks with no barrier, on 15 sites a nm². It may react sooner. The adsorbate's atoms vibrate harmonically on a rigid slab, with imaginary modes and those under 50 cm⁻¹ raised to that, which understates the entropy of what is loosely bound.", "°C": [200, 300, 400], "rev-vdW-DF2_zero_point_change_on_adsorbing_eV": 0.01, "free_energy_of_adsorption_at_10_Pa_eV": {"rev-vdW-DF2": [-2.36, -2.08, -1.79], "r²SCAN+rVV10": [-2.57, -2.28, -2.0], "optB88-vdW": [-2.36, -2.08, -1.79], "RPBE": [-0.44, -0.15, 0.13]}, "log10_rate_constant_per_s": {"rev-vdW-DF2": [-21.6, -14.7, -9.9], "r²SCAN+rVV10": [-23.8, -16.5, -11.5], "optB88-vdW": [-21.6, -14.7, -9.9], "RPBE": [-1.1, 2.2, 4.5], "range": [22.7, 18.7, 16.0], "range_without_RPBE": [2.2, 1.8, 1.6]}}, "in_rev-vdW-DF2": {"bonded": "Mo to 2 Mo and 1 Si; Br to 1 Mo (×2); Br to 1 Si; O to 1 Mo and 1 Si", "bonds_to_the_slab_Å": {"Mo1–Si(s)": [2.54], "Mo1–Mo(s)": [2.55, 3.27], "Br3–Mo(s)": [2.62], "Br4–Mo(s)": [2.73], "Br5–Si(s)": [2.37], "O6–Si(s)": [1.7], "O6–Mo(s)": [2.15]}, "own_bonds_Å": {"Mo1–Br2": 2.54, "Mo1–Br3": 2.65, "Mo1–Br4": 2.6, "Mo1–Br5": 2.76, "Mo1–O6": 2.12}, "bader_charge_e": -2.0, "bader_charges_e": {"Mo1": 1.15, "Br2": -0.45, "Br3": -0.4, "Br4": -0.45, "Br5": -0.52, "O6": -1.34}, "work_function_eV": {"clean": 4.7, "with_it": 5.5}, "d_band_centre_of_the_bonded_atoms_when_clean_eV": -0.28, "largest_move_of_a_slab_atom_Å": 0.18, "wavenumbers_cm-1": "40 47 53 61 83 98 106 112 130 136 157 165 186 209 244 296 400 567", "poses_and_their_eV_above_it_on_the_structures_mesh": [["Mo to 2 Mo and 1 Si; Br to 1 Mo (×2); Br to 1 Si; O to 1 Mo and 1 Si", 0.0], ["Mo to 2 Mo and 2 Si; Br to 1 Mo and 1 Si (×2); Br to 1 Mo; O to 1 Si", 0.26], ["Mo to 2 Mo and 1 Si; Br to 1 Mo (×2); O to 1 Mo", 0.28], ["Mo to 3 Mo and 1 Si; Br to 1 Mo (×2); Br to 1 Si; O to 1 Mo and 1 Si", 0.37], ["Mo to 2 Mo and 2 Si; Br to 1 Mo; Br to 1 Mo and 1 Si; Br to 1 Si; O to 1 Mo and 1 Si", 0.46]], "structure_Å": "Mo1 0.00 0.00 1.75; Br2 0.15 -0.76 4.17; Br3 2.62 -0.24 2.05; Br4 -0.79 2.43 2.23; Br5 -2.63 -0.53 2.38; O6 0.28 -2.00 1.11; Mo(s) -0.38 -0.89 -0.61; Mo(s) -1.19 2.11 -0.45; Si(s) 1.20 1.35 -0.03; Mo(s) 2.88 -0.58 -0.54; Si(s) -2.78 -0.04 0.06; Si(s) 1.26 -2.91 0.06"}, "run_times": ["a search for a fragment's poses with the learned potential PET-MAD (78 atoms): 873 s on 16 vCPUs (AMD EPYC).", "relaxations with a learned potential, and not DFT (78 atoms): 15 s on one shared H100.", "rev-vdW-DF2 relaxation of a slab, 6 runs (72 to 78 atoms): 31 to 365 s each on 16 vCPUs (AMD EPYC).", "rev-vdW-DF2 single point on a slab, with a search for lower electronic states, 3 runs (72 to 78 atoms): 15 to 921 s each on 16 vCPUs (AMD EPYC, Intel Xeon).", "r²SCAN+rVV10 single point on a slab, with a search for lower electronic states, 2 runs (72 to 78 atoms): 108 to 250 s each on 16 vCPUs (AMD EPYC).", "optB88-vdW single point on a slab, with a search for lower electronic states, 2 runs (72 to 78 atoms): 43 to 61 s each on 16 vCPUs (AMD EPYC).", "RPBE single point on a slab, with a search for lower electronic states, 2 runs (72 to 78 atoms): 35 to 67 s each on 16 vCPUs (AMD EPYC).", "rev-vdW-DF2 force constants of an adsorbate by finite differences in the DFT code (78 atoms): 635 s on 16 vCPUs (AMD EPYC)."]}